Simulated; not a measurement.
{"formula": "AgP3O8", "space_group": "C2/m", "property": "relaxed structure and formation energy", "method": {"name": "r²SCAN", "program": "dft", "known_error": "On oxides and halides in our tests, it missed measured formation enthalpies by 0.07 eV per atom and volumes by 1% on average. Its competing phases and elements may have used any of our builds. Put on one zero, their energies agreed within 0.13 meV per atom in nine of ten, but about one magnetic run in fifty ended in another state."}, "notes": ["The hull is built from a list of measured and predicted phases of these elements, in the same method. Most of those were relaxed by a learned potential and then loosely by DFT, which in a few left the potential's cell as it was.", "In our tests the cohesive energies of 22 transition metals missed by 0.4 eV per atom on average, and a compound carries its elements' errors in proportion.", "A label such as P1 counts that element's sites, in the structure's order.", "The formation energy is relative to fcc Ag, black P (measured enthalpies usually start from red P or else from white P, which lies higher) and O₂ molecules.", "Our list of phases has no other structure of this formula, so none was compared.", "r²SCAN puts Cu's and Ag's filled d levels too high, so such a compound's gap is typically 0.8 to 1.5 eV too narrow, and can close."], "values": {"formation_energy_eV_per_atom": -1.906, "energy_above_hull_meV_per_atom": 42, "cohesive_energy_eV_per_atom": 4.88, "band_gap_eV": 3.53, "gap_is_direct": false, "least_direct_gap_eV": 3.58, "density_g_per_cm3": 3.83, "volume_Å3_per_atom": 11.87, "magnetic_order": "none", "dimensions_of_bonding": 3, "is_polar": false, "nearest_neighbours_Å": {"P–O": 1.47, "Ag–O": 2.21}, "neighbours": {"Ag": "6 O (2 at 2.21 and 4 at 2.94 Å, the nearest two 180° apart) [4 more O at 3.20 Å]", "P1": "6 O (2 at 1.66 and 4 at 1.70 Å)", "P2": "4 O (1 at 1.47, 1 at 1.55 and 2 at 1.56 Å)", "O1": "2 P at 1.55 and 1.66 Å (143° apart)", "O2": "1 P at 1.47 Å and 1 Ag at 2.21 Å (P–O–Ag 137°)", "O3": "2 P at 1.56 and 1.70 Å (138° apart) and 1 Ag at 2.94 Å"}, "lowest_mixture_of_other_formulas": [{"formula": "P2O5", "space_group": "Pnma", "share_of_atoms": 0.583, "formation_energy_eV_per_atom": -2.118, "structure_is_from": "the Materials Project"}, {"formula": "AgPO3", "space_group": "P2_1/c", "share_of_atoms": 0.417, "formation_energy_eV_per_atom": -1.708, "structure_is_from": "the Materials Project"}], "energy_above_that_mixture_meV_per_atom": 42}, "structure": {"cell": {"a": 7.595, "b": 4.857, "c": 7.734, "beta": 86.93}, "sites": [["Ag", "2a", 0, 0, 0], ["P", "2c", 0, 0, 0.5], ["P", "4i", 0.3412, 0, 0.689], ["O", "4i", 0.2129, 0, 0.5398], ["O", "4i", 0.2663, 0, 0.8689], ["O", "8j", 0.0369, 0.2436, 0.3437]], "relaxed_in": "r²SCAN", "before_relaxation": {"source": "a calculated one from the Open Quantum Materials Database", "space_group": "C2/m", "cell": {"a": 7.57, "b": 4.882, "c": 7.172, "beta": 91.08}, "sites": [["Ag", "2a", 0, 0, 0], ["P", "2c", 0, 0, 0.5], ["P", "4i", 0.3553, 0, 0.7048], ["O", "4i", 0.2178, 0, 0.5399], ["O", "4i", 0.2917, 0, 0.8987], ["O", "8j", 0.0233, 0.2438, 0.3307]]}}, "notes_on_the_results": {"notes": ["DFT reaches this structure both by itself and after a learned potential has taken the relaxation's first steps. No distortion of lower symmetry was looked for, except any that an order of spins or orbitals brings, so the crystal may be unstable against one.", "Through its 6 O, Ag shares edges with 2 P, and corners with 6 P. Through its 6 O, P1 shares edges with 2 Ag, and corners with 6 P (P–O–P 138 to 143°). Through its 4 O, P2 shares corners with 3 Ag and 3 P (P–O–P 138 to 143°).", "No moments survive from a start with parallel spins.", "The band gap is indirect, from a point near k = (0.02, 0.34, −0.49) to Γ. The least direct gap lies at Γ. Here k is in the reciprocal axes of the conventional cell."]}, "run_times": {"relaxation_and_ground_state": ["The learned potential PET-MAD, first guess at the structure, which DFT may not use (12 atoms): 11 s on 4 vCPUs (AMD EPYC).", "r²SCAN single point, 3 runs (12 atoms): from 7 s (75 k-points, spin-polarised) to 13 s (256 k-points) on 4 vCPUs (AMD EPYC), summing to 33 s.", "r²SCAN relaxation, 3 runs (12 atoms): from 10 s (48 k-points, 2 steps) to 13 s (64 k-points, 8 steps) on 4 vCPUs (AMD EPYC), summing to 35 s.", "r²SCAN single point with band energies (12 atoms, 64 k-points, bands at 150 k-points): 7 s on 16 vCPUs (AMD EPYC).", "r²SCAN single point with band energies (12 atoms, 64 k-points, bands at 34 k-points): 9 s on 4 vCPUs (AMD EPYC).", "Together these used 7.7 vCPU-minutes."]}}